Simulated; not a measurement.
{"formula": "ZnSb", "space_group": "Pbca", "property": "the elastic constants, and the bulk, shear and Young's moduli", "method": {"name": "small strains, starting from the crystal as relaxed in r²SCAN+rVV10", "program": "our DFT code", "run_in": "r²SCAN+rVV10", "as_run": ["Our DFT code strained the relaxed crystal, in r²SCAN+rVV10."], "in_general": "The cell is strained slightly along each independent direction, its atoms are relaxed, and the elastic constants are read from the stresses, in the ground state's own method and magnetic order. The moduli are Hill's means for a dense polycrystal at 0 K. They say how a perfect crystal gives at first, and nothing of when it yields or breaks. Our DFT code, VASP or ABINIT gives the forces and stresses, and our own scripts fit the constants to them. Outside our DFT code they also relax the atoms, and they correct VASP's stress for its cutoff."}, "notes": ["Our DFT code strained the relaxed crystal, in r²SCAN+rVV10."], "structure": {"cell": {"a": 6.186, "b": 7.69, "c": 8.087}, "sites": [["Zn", "8c", 0.0375, 0.1043, 0.1269], ["Sb", "8c", 0.1422, 0.5838, 0.8911]], "relaxed_in": "r²SCAN+rVV10", "starting_structure": "a measured one from the Crystallography Open Database"}, "values": {"bulk_modulus_in_GPa": 59, "shear_modulus_in_GPa": 36, "Young's_modulus_in_GPa": 89}, "notes_on_the_results": {"notes": ["Elastic constants in GPa (atoms relaxed under strains of about 1%, x along a and y in the plane of a and b): C₁₁ = 104, C₁₂ = 34.7, C₁₃ = 35.2, C₂₂ = 116, C₂₃ = 31.2, C₃₃ = 105, C₄₄ = 22.8, C₅₅ = 48.8, C₆₆ = 38.8.", "A polycrystal, by Hill's mean: bulk modulus 58.6 GPa, shear modulus 35.9 GPa, Young's modulus 89.4 GPa, Poisson's ratio 0.25."]}, "run_times": {"this_calculation": ["Our DFT code, r²SCAN+rVV10 relaxation in a fixed cell for the elastic constants, 7 runs (16 atoms, 160 k-points): from 37 s (3 steps) to 2.4 min (5 steps) on 16 vCPUs, summing to 9.6 min."]}}